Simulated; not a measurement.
{"formula": "Ba6Ge2Br3Cl", "space_group": "C2/m", "property": "relaxed structure and formation energy", "method": {"name": "r²SCAN+rVV10", "program": "dft"}, "notes": ["A learned potential took the relaxation's first steps, and DFT finished it. No distortion of lower symmetry was looked for, except any that an order of spins or orbitals brings, so the crystal may be unstable against one.", "The hull is built from a list of measured and predicted phases of these elements, in the same method. Most of those were relaxed by a learned potential and then loosely by DFT, which in a few left the potential's cell as it was.", "A label such as Ba1 counts that element's sites, in the structure's order.", "The formation energy is relative to bcc Ba, diamond Ge, solid Br₂ and Cl₂ molecules.", "Our list of phases has no other structure of this formula, so none was compared."], "caution": "Some of these results are doubtful; see the notes after them.", "values": {"formation_energy_eV_per_atom": -1.636, "energy_above_hull_meV_per_atom": 49, "cohesive_energy_eV_per_atom": 3.91, "band_gap_eV": 0.0, "states_at_fermi_level_per_eV_per_atom": 0.15, "unenhanced_sommerfeld_coefficient_mJ_per_K2_per_mol_of_atoms": 0.36, "density_g_per_cm3": 4.52, "volume_Å3_per_atom": 38.06, "magnetic_order": "none", "dimensions_of_bonding": 3, "is_polar": false, "nearest_neighbours_Å": {"Ba–Ge": 3.04, "Ba–Cl": 3.3, "Ba–Br": 3.44}, "neighbours": {"Ba1": "2 Ge at 3.19 Å, 1 Cl at 3.41 Å and 3 Br (1 at 3.46 and 2 at 3.49 Å)", "Ba2": "3 Ge (2 at 3.31 and 1 at 3.39 Å) and 3 Br (2 at 3.50 and 1 at 3.52 Å)", "Ba3": "1 Ge at 3.04 Å, 2 Cl at 3.30 Å and 3 Br at 3.44 Å", "Ge": "6 Ba at 3.04 to 3.39 Å [octahedron, uneven bonds, angles 81 to 97°]", "Br1 and Br2": "6 Ba at 3.44 to 3.52 Å [BrBa₆ octahedron, angles 84 to 97°]", "Cl": "6 Ba (4 at 3.30 and 2 at 3.41 Å) [ClBa₆ octahedron, angles 86 to 94°]"}, "lowest_mixture_of_other_formulas": [{"formula": "Ba3GeBr2", "space_group": "Fddd", "share_of_atoms": 0.5, "formation_energy_eV_per_atom": -1.623, "structure_is_by_analogy": true}, {"formula": "Ba2Ge", "space_group": "Pnma", "share_of_atoms": 0.25, "formation_energy_eV_per_atom": -0.662, "structure_is_from": "the Materials Project"}, {"formula": "BaBrCl", "space_group": "Pnma", "share_of_atoms": 0.25, "formation_energy_eV_per_atom": -2.83, "structure_is_from": "the Materials Project"}], "energy_above_that_mixture_meV_per_atom": 49}, "structure": {"cell": {"a": 20.831, "b": 4.789, "c": 9.431, "beta": 103.88}, "sites": [["Ba", "4i", 0.1686, 0, 0.596], ["Ba", "4i", 0.1735, 0, 0.0614], ["Ba", "4i", 0.4908, 0, 0.2556], ["Ge", "4i", 0.3403, 0, 0.1862], ["Br", "2a", 0, 0, 0], ["Br", "4i", 0.3396, 0, 0.6763], ["Cl", "2c", 0, 0, 0.5]], "relaxed_in": "r²SCAN+rVV10", "before_relaxation": {"source": "a calculated one from the Alexandria database", "space_group": "C2/m", "cell": {"a": 21.273, "b": 4.824, "c": 9.71, "beta": 103.94}, "sites": [["Ba", "4i", 0.1693, 0, 0.6042], ["Ba", "4i", 0.1744, 0, 0.0631], ["Ba", "4i", 0.4881, 0, 0.2522], ["Ge", "4i", 0.339, 0, 0.18], ["Br", "2a", 0, 0, 0], ["Br", "4i", 0.3398, 0, 0.6704], ["Cl", "2c", 0, 0, 0.5]]}}, "notes_on_the_results": {"notes": ["The states at the Fermi level are averaged over about 0.1 eV. Its bands overlap so little that this average may be what gives it most of them, so they and the Sommerfeld coefficient are only rough.", "Through its 3 Br and 1 Cl, Ba1 shares edges with 5 Ba, and corners with 10 Ba (Ba–Cl/Br–Ba 84 to 180°). Through its 3 Br, Ba2 shares edges with 3 Ba, and corners with 9 Ba (Ba–Br–Ba 84 to 180°). Through its 3 Br and 2 Cl, Ba3 shares edges with 8 Ba, and corners with 9 Ba (Ba–Cl/Br–Ba 84 to 180°). That count leaves out Ge.", "No moments survive from a start with parallel spins.", "Any gap is under 0.05 eV, as the valence and conduction bands touch or nearly do.", "Its bands, in r²SCAN+rVV10, touch or overlap only slightly, and that functional can close a real gap."], "on_the_method": {"known_error": "On compounds with a large volume per atom in our tests, it missed measured formation enthalpies by 0.06 eV per atom and volumes by 1.7% on average. Its competing phases and elements may have used any of our builds. Put on one zero, their energies agreed within 0.13 meV per atom in nine of ten, but about one magnetic run in fifty ended in another state."}}, "run_times": {"relaxation_and_ground_state": ["The learned potential PET-MAD, first guess at the structure, which DFT may not use (12 atoms): 11 s on 4 vCPUs (AMD EPYC).", "r²SCAN+rVV10 single point (12 atoms, 25 k-points, spin-polarised): 36 s on 4 vCPUs (Intel Xeon).", "r²SCAN+rVV10 single point, 2 runs (12 atoms, 80 k-points, light settings): 6 s and 14 s (spin-polarised) on 16 vCPUs (Intel Xeon).", "r²SCAN+rVV10 relaxation, 2 runs (12 atoms): 28 s (240 k-points, 2 steps) and 49 s (96 k-points, 8 steps) on 16 vCPUs (Intel Xeon).", "r²SCAN+rVV10 single point with band energies, 3 runs (12 atoms, 120 k-points): from 16 s (bands at 28 k-points) to 39 s (bands at 178 k-points) on 16 vCPUs (Intel Xeon), summing to 79 s.", "Together these used 50 vCPU-minutes."]}}